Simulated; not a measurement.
{"title": "A matched pair for the selective deposition of ZrO₂: Zr(NMe₂)₄, with no inhibitor, on Cu(111) and on Si₃N₄", "precursor": "Zr(NMe₂)₄ [tetrakis(dimethylamido)zirconium]", "series": ["Selective deposition: each precursor, with no inhibitor, on two surfaces. The first is bare Cu(111), and the second is amorphous Si₃N₄ with 4.3 NH₂ and 4.3 NH per nm²", "Selective deposition: Zr(NMe₂)₄ [tetrakis(dimethylamido)zirconium], with no inhibitor, on two surfaces. The first is bare Cu(111), and the second is each member in turn"], "method": "Plane-wave PAW DFT, on periodic slabs. Learned potentials quenched any glass and proposed the poses and paths, and r²SCAN+rVV10 refined the lowest, so it gives the structures, bond lengths and charges. The other functionals' energies are single points on those structures, with hybrids only where the slab has a gap. A lower pose or path may exist, and only a few sorts of first reaction were searched.", "known_errors": "Such calculations failed our test of whether they predict a measured selectivity. A kinetic rule, which we fixed beforehand, turned their energies into a call of growth on one surface, on the other, or with no selectivity. It was right for 22 of 50 published cases (44%), where always saying “no selectivity” is right for 25. Of the 25 selective cases it got 6 and had 3 backwards, and it called 9 of the other 25 selective. Where all the functionals agreed it was right for 19 of 38. On 24 further cases it got 11, as does that same guess. This tests the slabs, the energies and that rule together, and says nothing of any one energy's accuracy. The simpler comparisons of rates that are given here weren't tested themselves, and neither they nor the methods' agreement should be read as a forecast of whether or where a film grows. Each surface is one small, ideal patch, which is taken to stay as it is. A rate is that of the most reactive site that was found, however scarce, so a face with few such sites can seem as reactive as one with many. Steps, grain boundaries, dirt, later reactions, the precursor's decomposition in the gas and the growth of nuclei are left out, so a ratio of first steps' rates isn't a film's selectivity. This method's transition states missed our check against measurements: r²SCAN+rVV10 put 18 of 19, mostly of small molecules on silicon and metals, lower against the gas than experiments do, and was off by 0.38 eV on average (76% of their mean size, or 3.7 decades in a rate at 250 °C), and rev-vdW-DF2 by 0.30 eV (59%). A second check judged r²SCAN+rVV10's mean errors by pass marks that we fixed beforehand. Its measurements are mostly of small molecules, and its desorptions mostly of weakly bound ones, near 200 K. The 55 free-energy barriers to desorption from metals were 22% off, mostly too high, which passes, but is no better than guessing one value for all (rev-vdW-DF2 was 30% off, mostly too low, and misses). Without Au and Ag r²SCAN+rVV10's error is 32%, which would miss. The 31 on bare oxides and graphite were 18% off, which passes (rev-vdW-DF2 was 29% off, and misses). The 20 prefactors of desorption were 1.5 decades off, mostly too high, which only just passes, but is no better than guessing one value for all. The 16 free-energy barriers to a first reaction on metals were 26% off, mostly too low, which misses (rev-vdW-DF2 was 26% off, mostly too low, and misses). The 14 free-energy barriers to a layer's decomposition on metals were 51% off, mostly too high, which misses, and is no better than guessing one value for all (rev-vdW-DF2 was 50% off, and misses). The worst was four times too high, in a perfect layer that left its fragments no free site, and 3 more layers gave no value. The 10 chances that a precursor reacts at a collision were 4.2 decades off, too high in 8, which misses, and is no better than guessing one value for all (rev-vdW-DF2 was 4.0 decades off, too high in 8, and misses). About half of those references are our estimates from the dose that saturates a face, whereas the calculation is for its best site. The 12 chances that H₂ or CH₄ reacts at a collision with a metal were 1.6 decades off, too high in 12, which passes (rev-vdW-DF2 was 1.0 decades off, too high in 10, and passes). The 43 full layers' densities were 27% off, which misses. On metals the outcome was right for 42 of 43 molecules that react on heating, and 18 of 27 that leave whole, which misses. Another 5 of its slowest cases hadn't ended. No rate was checked for a precursor of Mo, Ru or Hf, on a native oxide, or for any precursor on a layer. The Si₃N₄ slab isn't in its lowest form. The values here count from the slab as it was prepared, unless they say otherwise.", "definitions": "Energies are electronic ones, in eV, with no zero-point term. A binding energy, a top and a reaction energy count from the surface and the molecule apart, and are negative where they lie lower. A reaction's top is its highest saddle, or what stands in for one, and its products may lie higher still. Its barrier is that top above the whole molecule's bound state, as it's given. No barrier was searched between that state and the gas or a path's start, so the desorption barrier is taken as the binding's size. A reaction's values are those of the site where its path was followed, and its product may lie lower at another. A table of the fastest reaction's rates takes each method's own fastest at each temperature. A star marks what is bound to the surface, and ·H a molecule or ligand that has taken up a hydrogen.", "rates": {"about": "Rates are by transition-state theory, from each named method's energies on r²SCAN+rVV10's structures, with a value for each temperature. The spread is the range of the methods' logarithms. rev-vdW-DF2 and optB88-vdW are close kin, so their agreement shows little. Gases are ideal, with their translation, rigid rotation, symmetry number and spin. Calculated vibrations are r²SCAN+rVV10's harmonic ones, of the whole molecule and of the surface's light atoms that it engages. A small imaginary one counts as real, and any under 50 cm⁻¹ is raised to that. Estimated vibrations come from a rule of ours, which turns a gas's rigid motions into soft vibrations and is fitted to calculated ones, so their prefactors are only typical ones. On 919 calculated states, most of them outside that fit, it misses the free energy's thermal part by 12% on average (about 13-fold in a rate at 280 °C), and by far more with bulky ligands, so it's shifted to match a like calculated state where there is one. Every site is taken to cover 0.2 nm², to match the calculated one, to ignore its neighbours and to trap each molecule that strikes it while it's empty. Desorption follows from that by detailed balance. “At once” marks a constant over kT/h, about 10¹³ s⁻¹, where this theory fails and no spread is given. A reaction's rate is how fast an unreacted site is converted for good, if that were its only reaction. A product can fall back until its by-product leaves, or until a further step uses it up, which is assumed to take a second. Only the time that a site spends unreacted is counted, so a rate can exceed that step's. An H atom that splits off an arriving molecule on a metal is assumed not to return. The rate includes the wait for a molecule, so it can't exceed the collisions, and methods that all reach that limit may still differ on the barrier. Tunnelling, other conformers and a weakly bound molecule's free gliding are left out, so the spread isn't the whole error. These are single steps on an ideal face, and not rates of growth.", "celsius": [150, 250, 350], "pressures_Pa": {"precursor": 10}}, "surfaces": {"Cu(111)": {"is": "bare Cu(111)", "work_function_eV": {"r²SCAN+rVV10": 4.93}}, "Si₃N₄": {"is": "amorphous Si₃N₄ with 4.3 NH₂ and 4.3 NH per nm²", "note": "This is one patch of 1.2 nm² of one glass, whose sites differ from each other and from other patches'. Its top has tetrahedra that share an edge, which may be unusually reactive.", "slab's_band_edges_from_the_vacuum_eV": {"r²SCAN+rVV10": {"highest_filled": -4.53, "lowest_empty": -0.76}, "HSE06-D3(BJ)": {"highest_filled": -5.15, "lowest_empty": -0.75}}}}, "precursor_on_the_clean_surfaces": {"Cu(111)": {"cell": "0.88 nm², 64 atoms before the gas, 4×4 k-points and 510 eV", "doubts": ["Some of these results are doubtful; see the notes after them."], "whole_molecule": {"held_by": "2 bonds between its N and the face's Cu and 4 bonds between its Zr and the face's Cu", "shortest_distances_Å": {"its N to the face's Cu": 2.04, "its Zr to the face's Cu": 2.91}, "its_most_stretched_bond": "Zr–N, by 12%", "bader_charge_of_the_bound_molecule_e": 0.05, "binding_energy_eV": {"r²SCAN+rVV10": -2.07, "rev-vdW-DF2": -1.43, "optB88-vdW": -1.67, "spread": "0.64 eV (31%)"}, "vibrations": "calculated", "desorption": {"log10_prefactor_per_second_at_250_C": 22.5, "log10_rate_constant_per_second": {"r²SCAN+rVV10": [-1.3, 3.3, 6.3], "rev-vdW-DF2": [6.3, 9.4, 11.5], "optB88-vdW": [3.4, 7.1, 9.6], "spread": [7.6, 6.1, 5.2]}}}, "fastest_reaction_by_r²SCAN+rVV10_at_250_C": {"equation": "Zr(NMe₂)₄ → C₈H₂₃N₄Zr* + H*, by C–H scission", "doubts": ["Some of these results are doubtful; see the notes after them."], "sort": "scission of one of its C–H bonds", "lengths_at_its_top_Å": {"C–H, parting": 1.68}, "bader_charge_of_the_gas's_atoms_at_its_end_e": 0.09, "barrier_eV": {"r²SCAN+rVV10": 0.86, "rev-vdW-DF2": 0.75, "optB88-vdW": 0.82, "spread": "0.11 eV (13%)"}, "top_eV": {"r²SCAN+rVV10": -1.21, "rev-vdW-DF2": -0.68, "optB88-vdW": -0.86, "spread": "0.53 eV (44%)"}, "reaction_energy_eV": {"r²SCAN+rVV10": -1.49, "rev-vdW-DF2": -0.93, "optB88-vdW": -1.11, "spread": "0.56 eV (38%)"}, "vibrations": "calculated and estimated", "log10_prefactor_per_second_at_250_C": 14.3, "notes_on_the_results": {"doubts": ["By r²SCAN+rVV10 at 250 °C its H could return within a second, so its rate holds only if that H is carried off.", "On its path the molecule comes near its periodic image, so the values include that contact.", "Its reaction energy is that of a lower form of the product, to which no way was calculated."]}}, "log10_rate_of_the_fastest_reaction_per_site_per_second": {"r²SCAN+rVV10": [4.2, 4.1, 4.1], "rev-vdW-DF2": [4.1, 3.0, 1.9], "optB88-vdW": [4.2, 4.1, 3.3], "spread": [0.1, 1.1, 2.2]}, "other_reactions": [{"equation": "Zr(NMe₂)₄ → Zr(NMe₂)₃* + NMe₂*", "doubts": ["Some of these results are doubtful; see the notes after them."], "r²SCAN+rVV10": {"top_eV": -1.5, "reaction_energy_eV": -1.8}, "notes_on_the_results": {"doubts": ["At 250 °C its product mostly falls back.", "On its path the molecule comes near its periodic image, so the values include that contact.", "Its reaction energy is that of a lower form of the product, to which no way was calculated."]}}], "notes_on_the_results": {"doubts": ["The bound molecule comes within 2.7 Å of its periodic image, so its energy includes that contact."]}}, "Si₃N₄": {"cell": "1.16 nm², 105 atoms before the gas, 1×1 k-points and 510 eV", "whole_molecule": {"held_by": "1 bond between its Zr and the face's N and 2 hydrogen bonds between its N and the face's H", "shortest_distances_Å": {"its Zr to the face's N": 2.59, "its N to the face's H": 2.09}, "bader_charge_of_the_bound_molecule_e": 0.0, "binding_energy_eV": {"r²SCAN+rVV10": -1.21, "rev-vdW-DF2": -0.99, "optB88-vdW": -1.33, "HSE06-D3(BJ)": -1.31, "ωB97M-V": -1.31, "spread": "0.34 eV (28%)"}, "vibrations": "calculated", "desorption": {"log10_prefactor_per_second_at_250_C": 20.9, "log10_rate_constant_per_second": {"r²SCAN+rVV10": [7.6, 10.1, 11.8], "rev-vdW-DF2": [10.3, 12.3, "at once"], "optB88-vdW": [6.2, 9.0, 10.9], "HSE06-D3(BJ)": [6.4, 9.2, 11.0], "ωB97M-V": [6.5, 9.2, 11.1], "spread": [4.1, 3.3, null]}}}, "fastest_reaction_by_r²SCAN+rVV10_at_250_C": {"equation": "N–H* + Zr(NMe₂)₄ → N–Zr(NMe₂)₃* + HNMe₂", "doubts": ["Some of these results are doubtful; see the notes after them."], "sort": "exchange of its NMe₂ with the face's N–H", "lengths_at_its_top_Å": {"N–H, parting": 1.3, "H–N, forming": 1.29, "Zr–N, forming": 2.6}, "barrier_eV": {"r²SCAN+rVV10": 0.25, "rev-vdW-DF2": 0.31, "optB88-vdW": 0.35, "HSE06-D3(BJ)": 0.36, "ωB97M-V": 0.31, "spread": "0.11 eV (44%)"}, "top_eV": {"r²SCAN+rVV10": -0.96, "rev-vdW-DF2": -0.68, "optB88-vdW": -0.98, "HSE06-D3(BJ)": -0.95, "ωB97M-V": -1.0, "spread": "0.32 eV (33%)"}, "reaction_energy_with_the_by_product_in_the_gas_eV": {"r²SCAN+rVV10": -0.4, "rev-vdW-DF2": -0.27, "optB88-vdW": -0.45, "HSE06-D3(BJ)": -0.57, "ωB97M-V": -0.46, "spread": "0.30 eV (75%)"}, "the_same_with_the_product_settled_to_a_lower_form_which_the_rates_do_not_use_eV": {"r²SCAN+rVV10": -1.1, "rev-vdW-DF2": -0.92, "optB88-vdW": -1.12, "HSE06-D3(BJ)": -1.26, "ωB97M-V": -1.25, "spread": "0.34 eV (31%)"}, "desorption_barrier_of_the_by_product_eV": {"r²SCAN+rVV10": 0.66, "rev-vdW-DF2": 0.53, "optB88-vdW": 0.66, "HSE06-D3(BJ)": 0.53, "ωB97M-V": 0.71, "spread": "0.18 eV (27%)"}, "vibrations": "calculated", "log10_prefactor_per_second_at_250_C": 10.5, "notes_on_the_results": {"doubts": ["A neighbouring proton served, and at the path's end its group hasn't got the reacting group's own in return.", "On its path the molecule comes near its periodic image, so the values include that contact."]}}, "log10_rate_of_the_fastest_reaction_per_site_per_second": {"r²SCAN+rVV10": [3.9, 2.5, 1.1], "rev-vdW-DF2": [1.3, -0.2, -1.2], "optB88-vdW": [4.1, 2.7, 1.2], "HSE06-D3(BJ)": [4.0, 2.4, 1.0], "ωB97M-V": [4.1, 2.9, 1.4], "spread": [2.8, 3.1, 2.6]}, "other_reactions": [{"equation": "Zr(NMe₂)₄ → ZrC₈H₂₄N₄*, with new covalent bonds, with further changes of bonds (one of its paths)", "doubts": ["Some of these results are doubtful; see the notes after them."], "r²SCAN+rVV10": {"top_eV": 0.07, "reaction_energy_eV": -2.03}, "notes_on_the_results": {"doubts": ["Bonds other than its own changed too, and the energies include that.", "Its reaction energy is that of a lower form of the product, to which no way was calculated."]}}, {"equation": "Zr(NMe₂)₄ → ZrC₈H₂₄N₄*, with new covalent bonds, with further changes of bonds (one of its paths)", "doubts": ["Some of these results are doubtful; see the notes after them."], "r²SCAN+rVV10": {"top_eV": 0.07, "reaction_energy_eV": -2.02}, "notes_on_the_results": {"doubts": ["Bonds other than its own changed too, and the energies include that.", "Its reaction energy is that of a lower form of the product, to which no way was calculated."]}}]}}, "comparison": {"about": "These are calculated steps on ideal slabs, and no forecast of whether or where a film grows, even where the methods agree. A rule that we built on such steps called 22 of 50 published cases of selective deposition rightly (44%), where always saying “no selectivity” gets 25. What follows comes from the same states as the rates above. The precursor's uptake is how often an empty site gains it for at least a second. Where the bound molecule stays that long, every collision is assumed to count, less any that a calculated saddle before that state turns back. Otherwise it's the collisions times the chance of its likeliest reaction that leaves its central atom there. It has a range where a product can fall back or carry that atom off, or where the whole molecule, if it ignored its neighbours, would fill most sites but leaves within a second, as the further step that uses that state up takes a second or no time. Where r²SCAN+rVV10 has a by-product leave within that second, its calculated exit is the further step, and gives no range.", "log10_of_the_precursor's_uptake_on_Cu(111)_over_that_on_Si₃N₄": {"r²SCAN+rVV10": [0.3, 1.6, 3.0], "rev-vdW-DF2": [2.8, 3.2, 3.1], "optB88-vdW": [0.1, 1.4, 2.0], "spread": [2.7, 1.8, 1.1]}, "at_250_C": "By r²SCAN+rVV10, on Cu(111) the precursor is taken up by reacting (Zr(NMe₂)₄ → C₈H₂₃N₄Zr* + H*, by C–H scission), at about 10^4 s⁻¹. On Cu(111) that holds only if the H that it loses doesn't return. On Si₃N₄ the precursor is taken up by reacting (N–H* + Zr(NMe₂)₄ → N–Zr(NMe₂)₃* + HNMe₂), at about 10^3 s⁻¹. Its calculated uptake is at least tenfold faster on Cu(111) by all 3 methods. It's over 1 s⁻¹ on both by r²SCAN+rVV10 and optB88-vdW."}, "run_times": {"about": "Measured hours of all the calculations that this pair draws on, most of which other records share. A card is a GPU.", "programs": ["dft", "dft", "PET-MAD-S 1.6.0", "simple-dftd3 1.7"], "r²SCAN+rVV10": {"core_hours": 564.76}, "rev-vdW-DF2": {"core_hours": 29.44}, "optB88-vdW": {"core_hours": 47.96}, "HSE06-D3(BJ)": {"core_hours": 8.05, "card_hours": 0.03}, "ωB97M-V": {"core_hours": 34.24, "card_hours": 0.04}, "searches, and other runs": {"core_hours": 125.37, "card_hours": 0.06}}}